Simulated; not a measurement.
{"formula": "CsPu(AsO4)2", "space_group": "P-3", "property": "effective masses", "method": {"name": "r²SCAN without spin–orbit coupling or phonons, as the bare bands' conductivity masses, averaged over each edge's carriers at 300 K", "program": "The DFT code and BoltzTraP2 26.3.1"}, "notes": ["A carrier's mass is the harmonic mean over directions.", "The distance to the next band is the least at one k-point, among the states within 0.1 eV of the edge.", "A density-of-states mass is that of one band with both spins which would hold as many carriers.", "The moments are held in their order, which a real crystal may have lost at 300 K. Another order, even of nearly the same energy, can halve or double a heavy mass.", "Values are capped at 50 mₑ. A heavier mass is only rough, and the interpolation's noise can make it far too light.", "In reality an actinide's 5f bands are much changed by spin–orbit coupling and by correlation, which are left out, so the figures for any edge that is made of them are only a rough guide.", "The remaining notes are on the crystal's structure and ground state.", "A partly filled 5f shell has several states in r²SCAN, and a calculation can end in one that is up to 0.1 eV per atom above the lowest, with another gap and another ranking of the magnetic orders.", "r²SCAN puts the filled 5f levels of plutonium too high and the empty ones too low, so the real gap may be much wider than r²SCAN's, as it was by 1.5 to 2 eV in our tests of three dioxides.", "r²SCAN can choose the wrong magnetic order, or give one to a crystal that really has none."], "caution": "Some of these results are doubtful; see the notes after them.", "values": {"electron_mass_mₑ": "over 50", "electron_masses_by_direction_mₑ": {"in the ab plane": "over 50", "along c": "over 50"}, "electron_density_of_states_mass_mₑ": 24, "effective_density_of_conduction_states_at_300_K_per_cm3": 2.9e+21, "conduction_bottom_at": "L", "distance_to_the_next_conduction_band_of_its_spin_eV": 0.37, "distance_to_the_conduction_bottom_of_the_other_spin_eV": 0.43, "hole_mass_mₑ": 7.6, "hole_masses_by_direction_mₑ": {"in the ab plane": 7.0, "along c": 9.2}, "hole_density_of_states_mass_mₑ": 8.4, "effective_density_of_valence_states_at_300_K_per_cm3": 6.1e+20, "valence_top_at": "Γ", "distance_to_the_next_valence_band_of_its_spin_eV": 0.0, "distance_to_the_valence_top_of_the_other_spin_eV": 0.27}, "structure": {"cell": {"a": 5.26, "c": 9.411}, "sites": [["Cs", "1a", 0, 0, 0], ["Pu", "1b", 0, 0, 0.5], ["As", "2d", "1/3", "2/3", 0.2932], ["O", "2d", "1/3", "2/3", 0.12], ["O", "6g", 0.0546, 0.348, 0.3635]], "relaxed_in": "r²SCAN", "starting_structure": "a calculated one from the Alexandria database"}, "ground_state": {"method": "r²SCAN", "program": "dft", "energy_above_hull_meV_per_atom": 16, "magnetic_order": "ferromagnetic"}, "notes_on_the_results": {"notes": ["Electrons, whose edge lies at L: 160 mₑ in the ab plane and 11000 along c, with a harmonic mean of 240. Their density-of-states mass, that of one band with both spins which would hold as many carriers as all their valleys do, is 23.9 mₑ. At the edge's own wavevector, the next band of its spin lies 0.43 eV higher. Among the states within 0.1 eV of the edge, that vertical distance falls to about 0.37 eV. The other spin's edge lies about 0.43 eV higher.", "Two bands of one spin meet at the valence top, to within 5 meV.", "The gap of these bands, 1.23 eV, is well under HSE06's, 2.57, so their edges may be other states than the real ones, or have other shapes.", "The remaining notes are on the crystal's structure and ground state.", "The ground state's moments on plutonium are the spins alone, without the orbital moments that spin–orbit coupling brings. The real moments on plutonium, and their order, may be quite different, or they may vanish."], "on_the_method": {"known_error": "We have no test on magnets or on bands as narrow as its electrons' and holes', whose masses depend strongly on the functional, and whose real carriers often hop as small polarons."}}, "run_times": {"this_property": ["r²SCAN single point with band energies, 5 runs (12 atoms, 168 k-points, spin-polarised): from 3.4 min (bands at 29 k-points) to 8.0 min (bands at 320 k-points) on 16 vCPUs (Intel Xeon), summing to 27 min.", "BoltzTraP2, band interpolation and Boltzmann transport (12 atoms, 11 bands, 424 irreducible k-points): 14 s on 4 vCPUs (AMD EPYC).", "Together these used 7.3 vCPU-hours."]}}